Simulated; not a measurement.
{"formula": "Mg2InTaO6", "space_group": "R3", "property": "refractive index and optical absorption", "method": {"name": "r²SCAN by independent particles, moved to HSE06's gap, without excitons, local fields, phonons or spin–orbit coupling", "program": "dft", "known_error": "In our tests on 54 crystals with direct gaps over 1.2 eV, it missed the refractive index measured below the gap by 3% on average, while Abbe numbers were about a quarter too high, and absorption near the edge was often only half the measured."}, "notes": ["The onsets share the error of HSE06's gap. In our tests on 35 oxides of early transition metals to which it gave over 4 eV, HSE06's gap was always wider than the measured one, mostly an edge of absorption, by 1.0 eV on average.", "Coordinates of k are in the reciprocal axes of the conventional cell.", "The remaining notes are on the crystal's structure and ground state.", "In a wide-gap oxide of Ti, V, Nb, Ta, Mo or W, the gap in r²SCAN is typically 0 to 15% below the measured edge of absorption, by our tests."], "values": {"refractive_index_at_long_wavelengths": 1.94, "electronic_permittivity": 3.75, "refractive_index_at_589_nm": 1.97, "refractive_index_at_589_nm_by_polarisation": {"across c": 1.98, "along c": 1.94}, "birefringence_at_long_wavelengths": 0.038, "birefringence_at_589_nm": 0.04, "abbe_number": 39, "onset_of_direct_absorption_at_1_per_μm_eV": 5.79, "onset_above_band_gap_eV": 0.26, "onset_of_direct_absorption_at_10_per_μm_eV": 5.98, "direct_absorption_at_589_nm_per_μm": 0, "efficiency_of_an_ideal_solar_cell_0.5_μm_thick_by_direct_absorption_percent": 0.0}, "structure": {"cell": {"a": 5.241, "c": 14.131}, "sites": [["Mg", "3a", 0, 0, 0], ["Mg", "3a", 0, 0, 0.5003], ["In", "3a", 0, 0, 0.2135], ["Ta", "3a", 0, 0, 0.7071], ["O", "9b", 0.009, 0.7143, 0.6087], ["O", "9b", 0.0275, 0.3421, 0.7699]], "relaxed_in": "r²SCAN", "starting_structure": "a calculated one, made by putting other elements into a structure from the Materials Project or the Crystallography Open Database and relaxing it with the learned potential PET-OMat"}, "ground_state": {"method": "r²SCAN", "program": "dft", "energy_above_hull_meV_per_atom": 21, "magnetic_order": "none"}, "notes_on_the_results": {"notes": ["Every transition is moved up by 1.10 eV, which makes the least direct gap 5.64 eV, as in HSE06. The band gap in HSE06 is 5.52 eV, and without phonons nothing is absorbed between the two.", "The transition across r²SCAN's least direct gap, at the zone-boundary point k = (0, 0.5, 1), is weak: its Kane energy 2|p|²/m is 0.09 eV, as a mean over polarisations (0.03 across c and 0.20 along c). The first transition at that point whose mean Kane energy is 1 eV or more lies 1.59 eV higher.", "Some polarisation reaches 1 per μm at 5.71 eV, and at 5.85 eV all of them do, a spread of 0.14 eV. By axis, it is first reached at 5.85 eV across c and 5.71 eV along c.", "Up to 13 eV, the mean ε₂, smoothed, has peaks of 6.3 at 7.2 eV and 3.9 at 11.2 eV."]}, "run_times": {"this_property": ["HSE06 single point with band energies (10 atoms, 4×4×4 k-mesh, bands at 3 k-points): 16 s on 16 vCPUs (AMD EPYC).", "r²SCAN single point with independent-particle optics, 2 runs (10 atoms, 162 k-points): 14 s (1 k-point for the optics, 23 empty bands) and 13 min (32 empty bands) on 4 vCPUs (AMD EPYC).", "Together these used 59 vCPU-minutes."]}}